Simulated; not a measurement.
{"formula": "Y2Co3Si5", "space_group": "Ibam", "property": "orbital make-up of the electronic states", "method": {"name": "r²SCAN, with Löwdin's projections of the states", "program": "our DFT code", "known_error": "In our tests on 61 crystals, our DFT code and VASP agreed within 0.05 eV on a centre and 1 point on a share nine times in ten, but another choice of orbitals often changes a share by 10 to 60% of itself, and typically moves a centre by 0.1 eV, or by 0.3 for an early metal's d and 0.7 for a metal's p."}, "notes": ["Our DFT code projects the states on free atoms' orbitals, made orthogonal by Löwdin's method, and our own script averages over energy, so counts and shares are approximate.", "A shell's centre is the mean energy of the middle 80% of its filled states, over all its element's atoms, and its marks are the means around their 10% and 90% points. Its count includes its share of the bonds, so a formally empty shell has one too.", "Energies are from the Fermi level, and states are counted down to −12 eV, or −17 for Y 4d and Si 3p. A shell may have gaps between its marks, so its centre is a mean and needn't be a level. Weight in a distant band can pull a mark far out, and the centre too.", "Densities of states are of both spins, and are converged to about 5%, except beside narrow peaks and in dips. Those at the Fermi level are averaged over about 0.1 eV, so beside a steep edge they take in its tail.", "The rest of the states lies in shells that aren't named, such as most elements' outer s, or in no orbital, as between the atoms. Most metals' empty p shells aren't projected on, so their neighbours' counts and shares take in part of that weight.", "The d shell of Y is wide enough to take in part of the neighbours' states, so its weight in the filled states and at the Fermi level can be too high.", "The remaining notes are on the crystal's structure and ground state.", "r²SCAN can give a metal moments that are too large, or that the real one lacks, and can choose the wrong order."], "structure": {"cell": {"a": 9.453, "b": 11.221, "c": 5.534}, "sites": [["Y", "8j", 0.2344, 0.3666, 0], ["Co", "4a", 0, 0, 0.25], ["Co", "8j", 0.1089, 0.6376, 0], ["Si", "4b", 0.5, 0, 0.25], ["Si", "8g", 0, 0.2284, 0.25], ["Si", "8j", 0.1564, 0.1009, 0]], "relaxed_in": "r²SCAN", "starting_structure": "a calculated one from the Materials Project"}, "values": {"filled_shells": {"Y 4d": {"electrons_per_atom": 2.4, "centre_eV": -3.05, "lower_mark_eV": -8.3, "upper_mark_eV": -0.5}, "Co 3d": {"electrons_per_atom": 8.0, "centre_eV": -1.88, "lower_mark_eV": -3.8, "upper_mark_eV": -0.7}, "Si 3p": {"electrons_per_atom": 2.9, "centre_eV": -3.89, "lower_mark_eV": -8.1, "upper_mark_eV": -1.1}}, "states_at_the_fermi_level_per_eV_per_atom": 0.46, "mean_states_per_eV_per_atom_in_ranges_from_the_fermi_level": {"−1.5 to 0 eV": 0.93, "−0.3 to 0 eV": 0.51, "0 to 0.3 eV": 0.41, "0 to 1.5 eV": 0.3}, "shares_at_the_fermi_level_percent": {"Co 3d": 46, "Si 3p": 24, "Y 4d": 20, "the rest": 9}, "states_at_the_fermi_level_per_eV_per_atom_of_its_element": {"Y 4d": 0.46, "Co 3d": 0.7, "Si 3p": 0.22}}, "ground_state": {"method": "r²SCAN", "program": "our DFT code", "energy_above_hull_meV_per_atom": 0, "magnetic_order": "ferromagnetic"}, "notes_on_the_results": {"notes": ["Within 1.5 eV of the Fermi level the density of states, per eV and atom and averaged over about 0.1 eV, is highest (1.89) at −1.45 eV. It stays above half of that from −1.78 to −0.93 eV. Within 1.5 eV of the Fermi level it is lowest (0.21) at +0.50 eV."]}, "run_times": {"this_property": ["Our DFT code, r²SCAN single point with density of states (20 atoms, 8×8×8 k-mesh, 14×14×14 k-mesh for the density of states, spin-polarised): 6.8 min on 16 vCPUs (AMD EPYC)."]}}